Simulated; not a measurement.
{"formula": "In2NpBr4Cl2", "space_group": "C2/m", "property": "effective masses", "method": {"name": "r²SCAN+rVV10 without spin–orbit coupling or phonons, as the bare bands' conductivity masses, averaged over each edge's carriers at 300 K", "program": "The DFT code and BoltzTraP2 26.3.1", "known_error": "We have no test on magnets or on bands as narrow as its electrons', whose masses depend strongly on the functional, and whose real carriers often hop as small polarons."}, "notes": ["A carrier's mass is the harmonic mean over directions.", "The distance to the next band is the least at one k-point, among the states within 0.1 eV of the edge.", "A density-of-states mass is that of one band with both spins which would hold as many carriers.", "The moments are held in their order, which a real crystal may have lost at 300 K. Another order, even of nearly the same energy, can halve or double a heavy mass.", "In reality an actinide's 5f bands are much changed by spin–orbit coupling and by correlation, which are left out, so the figures for any edge that is made of them are only a rough guide.", "Coordinates of k are in the reciprocal axes of the conventional cell.", "The remaining notes are on the crystal's structure and ground state.", "A partly filled 5f shell has several states in r²SCAN, and a calculation can end in one that is up to 0.1 eV per atom above the lowest, with another gap and another ranking of the magnetic orders.", "The ground state's moments on neptunium are the spins alone, without the orbital moments that spin–orbit coupling brings. The real moments on neptunium, and their order, may be quite different, or they may vanish.", "r²SCAN puts the filled 5f levels of neptunium too high and the empty ones too low, so the real gap may be much wider than r²SCAN's, as it was by 1.5 to 2 eV in our tests of three dioxides.", "With spin–orbit coupling a gap in r²SCAN+rVV10 is usually too narrow, so it needn't be nearer the real one than the gap without.", "r²SCAN+rVV10 can choose the wrong magnetic order, or give one to a crystal that really has none."], "caution": "Some of these results are doubtful; see the notes after them.", "structure": {"cell": {"a": 12.438, "b": 7.565, "c": 6.248, "beta": 97.43}, "sites": [["In", "4i", 0.317, 0, 0.7491], ["Np", "2a", 0, 0, 0], ["Br", "8j", 0.1115, 0.2575, 0.8024], ["Cl", "4i", 0.1528, 0, 0.3182]], "relaxed_in": "r²SCAN+rVV10", "starting_structure": "a calculated one from the Alexandria database"}, "values": {"electron_mass_mₑ": 8.2, "electron_masses_by_direction_mₑ": {"along a": 5.7, "along b": 6.1, "normal to the ab plane": 35}, "electron_density_of_states_mass_mₑ": 8.8, "effective_density_of_conduction_states_at_300_K_per_cm3": 6.5e+20, "conduction_bottom_at": "zone-boundary point k = (1, 0, −0.5)", "distance_to_the_next_conduction_band_of_its_spin_eV": 0.0, "distance_to_the_conduction_bottom_of_the_other_spin_eV": 0.58, "hole_mass_mₑ": 2.1, "hole_masses_by_direction_mₑ": {"at 3° from c": 1.3, "along b": 1.9, "at 3° from the normal to the bc plane": 5.6}, "hole_density_of_states_mass_mₑ": 1.9, "effective_density_of_valence_states_at_300_K_per_cm3": 6.3e+19, "valence_top_at": "zone-boundary point k = (0.5, 0.5, −0.5)", "distance_to_the_next_valence_band_of_its_spin_eV": 0.09, "distance_to_the_valence_top_of_the_other_spin_eV": 0.28}, "ground_state": {"method": "r²SCAN+rVV10", "program": "dft", "energy_above_hull_meV_per_atom": 118, "magnetic_order": "ferromagnetic", "kind_of_order_is_decided_in_this_method": false}, "notes_on_the_results": {"notes": ["The conduction band comes within 0.02 eV of its bottom at the zone-boundary point k = (0.5, 0.5, −0.5) too.", "The gap of these bands, 1.41 eV, is well under HSE06's, 2.41, so their edges may be other states than the real ones, or have other shapes.", "The remaining notes are on the crystal's structure and ground state.", "The crystal's relaxation moved far from the starting structure.", "The magnetic order is undecided, since the lowest states are too close to rank with confidence.", "The gap depends on the order: in r²SCAN+rVV10 and on the same k-points, another state, with opposed spins and no net moment, has a gap that is 0.10 eV wider."]}, "run_times": {"this_property": ["r²SCAN+rVV10 single point with band energies, 5 runs (9 atoms, 6×6×6 k-mesh, spin-polarised): from 84 s (bands at 320 k-points) to 1.9 min (bands at 222 k-points) on 16 vCPUs (Intel Xeon), summing to 7.9 min.", "BoltzTraP2, band interpolation and Boltzmann transport (9 atoms, 11 bands, 532 irreducible k-points): 8 s on 4 vCPUs (Intel Xeon).", "Together these used 2.1 vCPU-hours."]}}